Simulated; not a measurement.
{"formula": "Cu2Al2TeSe3", "space_group": "C2", "property": "phonon spectrum", "method": {"name": "harmonic phonons by finite displacements in r²SCAN", "program": "The DFT code for the forces and phonopy 4.13 for the dynamical matrices, with our own scripts for the force constants, their interpolation and the sums", "known_error": "In our tests of r²SCAN on insulators without moments, the highest optical frequency at Γ, without any longitudinal shift, was typically 1.3% from the measured one (91 crystals) and the entropy at 298 K 1.2% (62), with nine in ten within about 6 and 4%, but one soft polar mode was 30% too low. Those tests had phonopy's usual interpolation, and not this one, which hasn't been tested against measurement. It's least sure for the softest sound waves, which it can make too stiff or too soft, and so for the displacements, above all in layers, chains or molecules."}, "notes": ["The force constants are from frozen waves at 6 distinct wavevectors, on a superlattice that is at least 11 Å across.", "The LO–TO splitting is from Born charges and ε∞ found by perturbation theory with r²SCAN.", "The optical frequencies at Γ are without the shift of the longitudinal modes.", "The sums over the modes are given whether or not the crystal survives to each temperature, and leave out anharmonicity and thermal expansion.", "An instability between the calculated wavevectors could be missed, as could a weak one to a uniform strain.", "The Debye temperature is that of a Debye spectrum with the same mean frequency, and can lie far from the usual one, which rests on the sound waves.", "Wavevectors q are in the reciprocal axes of the conventional cell.", "The values leave out spin–orbit coupling.", "The remaining notes are on the crystal's structure and ground state.", "r²SCAN puts Cu's and Ag's filled d levels too high, so such a compound's gap is typically 0.6 to 1.1 eV too narrow, and can close."], "values": {"has_imaginary_modes": false, "highest_frequency_cm-1": 374, "optical_frequencies_at_gamma_cm-1": [63, 63, 88, 92, 101, 109, 151, 155, 165, 172, 177, 178, 180, 186, 197, 314, 322, 331, 342, 347, 359], "highest_longitudinal_frequency_at_gamma_cm-1": 374, "frequencies_at_zone_boundary_cm-1": {"q = (1/2, 1/2, 1/2)": [51, 52, 57, 59, 63, 68, 92, 98, 136, 142, 151, 157, 169, 173, 178, 184, 193, 196, 317, 329, 342, 344, 355, 368], "q = (1, 0, 0)": [52, 55, 63, 68, 73, 76, 80, 90, 123, 129, 153, 157, 171, 176, 180, 185, 189, 190, 312, 319, 352, 354, 367, 370], "q = (0, 0, 1/2)": [55, 60, 64, 74, 75, 86, 98, 106, 114, 129, 151, 155, 169, 178, 182, 185, 185, 189, 319, 325, 329, 346, 352, 371], "q = (1/2, 1/2, 0)": [55, 59, 65, 73, 76, 86, 97, 103, 123, 128, 152, 155, 167, 176, 181, 184, 187, 191, 312, 329, 334, 344, 349, 374], "q = (1, 0, 1/2)": [56, 57, 64, 73, 75, 90, 93, 105, 128, 130, 147, 156, 168, 171, 183, 183, 188, 190, 314, 320, 336, 346, 353, 372]}, "dispersion_cm-1": {"(ζ, 0, 0)": {"ζ = 0": [0, 0, 0, 63, 63, 88, 92, 101, 109, 151, 155, 165, 172, 178, 178, 180, 189, 197, 322, 322, 342, 346, 358, 359], "ζ = 1/4*": [19, 19, 32, 63, 63, 87, 90, 99, 107, 152, 155, 166, 172, 176, 178, 179, 189, 197, 319, 323, 344, 350, 357, 360], "ζ = 1/2*": [37, 37, 59, 62, 63, 84, 86, 96, 101, 152, 155, 162, 169, 176, 178, 181, 188, 196, 315, 321, 348, 355, 359, 364], "ζ = 3/4*": [49, 50, 62, 64, 72, 79, 84, 94, 105, 146, 153, 157, 170, 176, 179, 184, 187, 193, 313, 320, 351, 355, 364, 368], "ζ = 1": [52, 55, 63, 68, 73, 76, 80, 90, 123, 129, 153, 157, 171, 176, 180, 185, 189, 190, 312, 319, 352, 354, 367, 370]}, "(0, ζ, 0)": {"ζ = 0": [0, 0, 0, 63, 63, 87, 92, 101, 110, 151, 155, 165, 173, 177, 179, 181, 186, 197, 314, 325, 331, 347, 353, 374], "ζ = 1/4*": [37, 38, 59, 65, 66, 86, 90, 101, 108, 144, 153, 166, 171, 176, 179, 183, 186, 194, 313, 329, 330, 348, 348, 374], "ζ = 1/2*": [55, 60, 62, 68, 85, 88, 94, 100, 117, 136, 148, 161, 164, 177, 180, 183, 187, 192, 312, 329, 334, 346, 348, 373], "ζ = 3/4*": [54, 59, 63, 72, 75, 82, 86, 94, 128, 136, 146, 157, 168, 175, 180, 185, 187, 192, 314, 324, 343, 348, 360, 372], "ζ = 1": [52, 55, 63, 68, 73, 76, 80, 90, 123, 129, 153, 157, 171, 176, 180, 185, 189, 190, 312, 319, 352, 354, 367, 370]}, "(0, 0, ζ)": {"ζ = 0": [0, 0, 0, 63, 63, 88, 92, 101, 109, 153, 155, 165, 172, 177, 178, 180, 188, 197, 322, 325, 331, 342, 359, 367], "ζ = 1/8*": [19, 23, 35, 64, 65, 86, 90, 101, 109, 152, 153, 165, 173, 176, 179, 181, 188, 196, 321, 325, 331, 343, 358, 368], "ζ = 1/4*": [35, 44, 62, 66, 70, 84, 88, 100, 108, 147, 152, 162, 172, 176, 179, 184, 187, 193, 320, 325, 330, 344, 356, 369], "ζ = 3/8*": [48, 58, 63, 69, 80, 86, 95, 101, 107, 138, 151, 157, 170, 178, 181, 186, 186, 190, 319, 325, 330, 345, 353, 371], "ζ = 1/2": [55, 60, 64, 74, 75, 86, 98, 106, 114, 129, 151, 155, 169, 178, 182, 185, 185, 189, 319, 325, 329, 346, 352, 371]}}, "density_of_states": {"bin_width_cm-1": 20, "percent_of_modes": [0, 1, 8, 13, 10, 4, 3, 10, 12, 14, 0, 0, 0, 0, 0, 4, 7, 9, 5]}, "mean_frequency_cm-1": 178, "mean_frequency_by_element_cm-1": {"Cu": 116, "Al": 300, "Te": 123, "Se": 157}, "debye_temperature_of_the_mean_frequency_K": 342, "widest_gap_cm-1": 114, "branch_groups": [{"branches": 18, "range_cm-1": [0, 198], "kinetic_energy_percent": {"Se": 45, "Cu": 33, "Te": 16}}, {"branches": 6, "range_cm-1": [312, 374], "kinetic_energy_percent": {"Al": 82, "Se": 15}}], "zero_point_energy_meV_per_atom": 33.2, "vibrational_free_energy_meV_per_atom": {"50 K": 32, "100 K": 28, "200 K": 8, "298 K": -23, "600 K": -159, "1000 K": -400}, "vibrational_entropy_J_per_K_mol_atoms": {"50 K": 4.6, "100 K": 12.7, "200 K": 25.5, "298 K": 34.4, "600 K": 51.1, "1000 K": 63.7}, "isochoric_heat_capacity_J_per_K_mol_atoms": {"50 K": 8.1, "100 K": 15.3, "200 K": 21.2, "298 K": 23.1, "600 K": 24.4, "1000 K": 24.8}, "isochoric_specific_heat_at_298_K_J_per_g_K": 0.338, "mean_on_site_force_constant_N_per_m": {"Cu": 60, "Al": 157, "Te": 150, "Se": 143}, "rms_displacement_along_one_axis_at_298_K_Å": {"Cu": 0.13, "Al": 0.098, "Te": 0.095, "Se": 0.096}, "rms_displacement_along_one_axis_at_0_K_Å": {"Cu": 0.054, "Al": 0.052, "Te": 0.038, "Se": 0.042}, "rms_displacement_by_axis_at_298_K_Å": {"Cu": {"a": 0.127, "b": 0.131, "c": 0.13}, "Al": {"a": 0.097, "b": 0.099, "c": 0.1}, "Te": {"a": 0.1, "b": 0.093, "c": 0.096}, "Se": {"a": 0.094, "b": 0.096, "c": 0.095}}}, "structure": {"cell": {"a": 12.59, "b": 5.707, "c": 5.71, "beta": 116.33}, "sites": [["Cu", "4c", 0.1308, 0, 0.8678], ["Al", "4c", 0.1294, 0.5241, 0.3908], ["Te", "2a", 0, 0.2559, 0], ["Se", "2b", 0, 0.7636, 0.5], ["Se", "4c", 0.25, 0.2647, 0.746]], "relaxed_in": "r²SCAN", "starting_structure": "a calculated one from the Open Quantum Materials Database"}, "ground_state": {"method": "r²SCAN", "program": "dft", "energy_above_hull_meV_per_atom": 16, "magnetic_order": "none"}, "notes_on_the_results": {"notes": ["For the interpolation, each force constant, apart from the dipoles' part, which is summed by Ewald's method, is shared among its pair's periodic images, with weights that fall as the seventh power of their distance, and the shares are then adjusted to meet Born and Huang's conditions of rotational invariance and zero stress. That leaves the modes at the superlattice's own wavevectors as they were calculated.", "The zone's boundary is listed only where a wave doubles the cell. The softest mode there has 44% of its kinetic energy on Cu, 31% on Te and 23% on Se. Cu moves furthest.", "The dispersion's lines are in the reciprocal axes of the conventional cell, and run from Γ up to the wave that doubles the primitive cell. A point with * is interpolated, which is least sure for the lowest branches, and can make a real mode imaginary, or an imaginary one real. At ζ = 0 the longitudinal modes have their shift for that direction."]}, "run_times": {"this_property": ["r²SCAN single point, 96 runs: from 13 s (8 atoms, 128 k-points) to 2.4 min (16 atoms, 64 k-points) on 4 vCPUs, summing to 77 min.", "r²SCAN single point, 18 runs (16 atoms, 64 k-points): 11 to 36 s each on 16 vCPUs, summing to 6.4 min.", "r²SCAN DFPT permittivity and Born charges with their ground state (8 atoms, 128 k-points, further k-points of its own for the field's response): 5.9 min on 4 vCPUs (Intel Xeon Platinum 8259CL).", "phonopy, phonon spectrum and thermal properties from given force constants (8 atoms): 3 s on 4 vCPUs (AMD EPYC).", "phonopy, phonon spectrum and thermal properties from given force constants (8 atoms): 15 s on 1 vCPU (Intel Xeon).", "phonopy, phonon density of states from given force constants (8 atoms): 6 s on 1 vCPU (Intel Xeon).", "phonopy, phonon dispersion from given force constants (8 atoms): 1 s on 1 vCPU (Intel Xeon).", "Together these used 7.3 vCPU-hours."]}}